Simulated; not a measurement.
{"formula": "YAgTeS", "space_group": "P2_1", "property": "band gap", "method": {"name": "HSE06, without phonons or spin–orbit coupling, but for the values that name the coupling", "program": "dft", "known_error": "In our tests on 80 compounds of Cu or Ag, HSE06 missed the measured gap by 0.35 eV on average, and was usually too narrow."}, "notes": ["HSE06's band edges were sought on its k-mesh, at points where the ground state's bands lie at or near their edges, and where its own levels pointed to a narrower gap. So a place that symmetry doesn't fix is usually taken from those bands, and is only rough.", "The change that spin–orbit coupling makes to the gap is from HSE06 made self-consistent with it.", "Coordinates of k are in the reciprocal axes of the conventional cell."], "structure": {"cell": {"a": 4.334, "b": 6.839, "c": 6.831, "beta": 92.01}, "sites": [["Ag", "2a", 0.0036, 0, 0.2494], ["Y", "2a", 0.2254, 0.4734, 0.2917], ["Te", "2a", 0.2919, 0.1912, 0.944], ["S", "2a", 0.2567, 0.7821, 0.5474]], "relaxed_in": "r²SCAN+rVV10", "starting_structure": "a calculated one from the Open Quantum Materials Database"}, "values": {"band_gap_eV": 1.46, "gap_type": "indirect, but nearly direct", "valence_top_at": "Γ", "conduction_bottom_at": "near k = (0.05, 0, 0)", "least_direct_gap_eV": 1.48, "least_direct_gap_at": "Γ", "band_gap_with_spin_orbit_eV": 1.38, "least_direct_gap_with_spin_orbit_eV": 1.41}, "ground_state": {"method": "r²SCAN+rVV10", "program": "dft", "energy_above_hull_meV_per_atom": 92, "band_gap_eV": 1.06, "band_gap_with_spin_orbit_eV": 1.0, "magnetic_order": "none"}, "notes_on_the_results": {"notes": ["At their nearest, the two edges' k-points lie 0.08 Å⁻¹ apart."]}, "run_times": {"this_property": ["HSE06 single point with band energies, 2 runs (8 atoms): 14 s (24 k-points, bands at 1 k-point) and 30 s (72 k-points, bands at 5 k-points) on 16 vCPUs (AMD EPYC).", "HSE06+SOC single point with band energies (8 atoms, 24 k-points, bands at 1 k-point): 70 s on 16 vCPUs (AMD EPYC).", "Together these used 30 vCPU-minutes."]}}